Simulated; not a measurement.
{"formula": "La2MgTiO6", "space_group": "P2_1/c", "property": "the gap in a hybrid whose exact exchange follows the crystal's screening at every distance", "method": {"name": "a range-separated dielectric-dependent hybrid, starting from the crystal as relaxed in r²SCAN", "program": "dft", "run_in": "DD-RSH-CAM with spin–orbit coupling", "in_general": "DD-RSH-CAM (Chen et al., 2018, Phys. Rev. Materials 2, 073803) has full exact exchange at short range, and at long range a share 1/ε∞, by r²SCAN. Elements beyond Ni bring spin–orbit coupling, except beside some lanthanides. Zero-point motion is omitted. On 37 semiconductors without O or Cu, at measured cells, its mean error was 0.16 eV, and plain HSE06's 0.22. Many oxides' gaps are 0.5 to 1 eV too wide. The DFT code gives the permittivity, the screening and the levels. Our own scripts fit the range, and find the band edges, taking levels between the k-mesh's points from a like hybrid of shorter range.", "caveats": ["Where a band edge is made of d levels whose shell isn't full, DD-RSH-CAM's gap can be far too wide: by 1 to 3 eV in the monoxides from MnO to NiO (Liu et al., 2020, J. Phys.: Condens. Matter 32, 015502). In our tests it is 0.7 eV too wide in TiO₂, whose shell is empty, and in LiCoO₂, whose cobalt has no moment, it is 6.5 eV where HSE06 gives 4.2."]}, "notes": ["The DFT code calculated the crystal as relaxed in r²SCAN, with no atom moved, and made its orbitals self-consistent in the dielectric-dependent hybrid DD-RSH-CAM. Here its share of exact exchange falls from 100% at short range to 20.8% at long range, and the rest is PBE's. The share is half way down when two electrons are 0.33 Å apart.", "Where a band edge is made of d levels whose shell isn't full, DD-RSH-CAM's gap can be far too wide: by 1 to 3 eV in the monoxides from MnO to NiO (Liu et al., 2020, J. Phys.: Condens. Matter 32, 015502). In our tests it is 0.7 eV too wide in TiO₂, whose shell is empty, and in LiCoO₂, whose cobalt has no moment, it is 6.5 eV where HSE06 gives 4.2."], "values": {"band_gap_by_DD-RSH-CAM_in_eV": 6.21, "excess_of_the_least_direct_gap_over_the_band_gap_by_DD-RSH-CAM_in_eV": 0, "electronic_permittivity_by_r²SCAN": 4.81, "inverse_range_of_the_screening_in_Å⁻¹": 1.45}, "structure": {"cell": {"a": 5.558, "b": 5.588, "c": 9.624, "beta": 125.19}, "sites": [["La", "4e", 0.2562, 0.0323, 0.7495], ["Mg", "2a", 0, 0, 0], ["Ti", "2d", 0.5, 0, 0.5], ["O", "4e", 0.1795, 0.0172, 0.257], ["O", "4e", 0.2632, 0.7084, 0.0403], ["O", "4e", 0.3342, 0.221, 0.042]], "relaxed_in": "r²SCAN", "starting_structure": "a measured one from the Crystallography Open Database"}, "notes_on_the_results": {"notes": ["The share at long range is the inverse of the electronic permittivity, which by perturbation theory in r²SCAN is 4.81, the mean of the principal values 4.75, 4.78 and 4.90.", "The inverse range, μ = 1.45 Å⁻¹, is fitted to the screening, as calculated at 1030 wavevectors in the random-phase approximation on r²SCAN's bands.", "Band gap in DD-RSH-CAM, with spin–orbit coupling: 6.21 eV, direct, at Γ. Without the coupling the band gap is 6.23 eV."]}, "run_times": {"this_calculation": ["r²SCAN DFPT permittivity and Born charges with their ground state (20 atoms, 36 k-points, 144-point k-mesh for the field's response in a reduced basis): 46 s on one H100 GPU.", "RPA@r²SCAN dielectric matrix at one q-point with its ground state (20 atoms, 2 k-points, 1,019 empty bands, 150 eV screening cutoff): 16 s on 16 vCPUs (AMD EPYC).", "DD-RSH-CAM single point (20 atoms, 24 k-points): 85 s on 16 vCPUs (Intel Xeon).", "DD-RSH-CAM's screened stand-in single point with band energies (20 atoms, 24 k-points, bands at 6 k-points): 91 s on 16 vCPUs (AMD EPYC).", "r²SCAN+SOC single point with band energies (20 atoms, 24 k-points, with a search for the band edges over many further k-points): 4.2 min on 16 vCPUs (AMD EPYC).", "DD-RSH-CAM+SOC single point (20 atoms, 24 k-points): 13 min on 16 vCPUs (AMD EPYC).", "Together these used 5.4 vCPU-hours and 46 s of an H100."]}}